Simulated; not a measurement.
{"formula": "Ti3ZnC2", "space_group": "P6_3/mmc", "property": "optical response and colour of a metal", "method": {"name": "r²SCAN", "program": "our DFT code", "known_error": "In our tests on 21 metals, its reflectance near 633 nm missed the measured one by 4 percentage points in the median, but by 19 to 28 in copper, TiN and AuAl₂, and in an earlier test by 38 in VN."}, "notes": ["The spectrum is that of independent particles, without local fields or spin–orbit coupling. The free electrons' damping isn't calculated, but taken as 0.1 eV. The transitions between bands are smeared by 0.1 eV, and their lifetimes, which would smooth peaks and dips, are left out.", "A reflectance is a flat surface's at normal incidence, and the colour is that of its mirror reflection in daylight. They and ε are means over polarisations. The film is free-standing and has that mean ε, and the sunlight is AM1.5G. The sphere is far smaller than the wavelength, and a value for a range is a mean over photon energy. The dip is the lowest clear local minimum from 390 to 750 nm, and its place is only rough.", "The lowest plasmon is taken as the first energy at which ε₁ rises through zero with an ε₂ under 2, or under 5 if that zero is sharp. The strongest peak of energy loss can lie far higher. Over 8 eV ε₁ often grazes zero, so the plasmon can be many eV wide, and another zero could have counted. Its energy hasn't been tested against measurement."], "values": {"unscreened_plasma_energy_of_free_electrons_eV": 3.55, "least_unscreened_plasma_energy_over_polarisations_eV": 1.76, "polarisation_of_plasmon_and_onset": "across c", "lowest_plasmon_eV": 12.87, "interband_onset_eV": null, "reflectance_percent": {"450 nm": 50, "550 nm": 41, "633 nm": 38, "650 nm": 37}, "permittivity_at_633_nm": {"ε1": 6.1, "ε2": 11}, "dip_in_reflectance": {"wavelength_nm": 650, "reflectance_percent": 37}, "interband_ε2": {"0.5 eV": 58, "0.75 eV": 48, "1 eV": 32, "1.25 eV": 24, "1.5 eV": 17, "2 eV": 12, "3 eV": 16, "5 eV": 12}, "colour_CIELAB": {"L*": 70, "a*": 2, "b*": -8, "C*": 9}, "sunlight_absorbed_by_an_opaque_piece_percent": 47, "daylight_through_a_10_nm_film_percent": 32, "width_of_hyperbolic_range_eV": 0.0, "absorption_of_a_small_sphere_in_water_um2_per_um3": {"400 to 700 nm": 13, "700 to 1350 nm": 7.7}, "mean_interband_ε2_from_800_to_2500_nm": 35}, "structure": {"cell": {"a": 3.064, "c": 18.532}, "sites": [["Ti", "2a", 0, 0, 0], ["Ti", "4f", "1/3", "2/3", 0.1282], ["Zn", "2b", 0, 0, 0.25], ["C", "4f", "1/3", "2/3", 0.5701]], "relaxed_in": "r²SCAN", "starting_structure": "a calculated one, made by putting other elements into a structure from the Materials Project or the Crystallography Open Database and relaxing it with the learned potential PET-OMat"}, "ground_state": {"method": "r²SCAN", "program": "our DFT code", "energy_above_hull_meV_per_atom": 31, "magnetic_order": "none"}, "repeats": [{"of": "a metal's optical spectrum", "report": ["Where the record gives no value, any figure that this repeat has for it isn't a value either.", "Optical spectrum by independent particles, in VASP with r²SCAN, on the structure that r²SCAN relaxed in our DFT code, without local fields or spin–orbit coupling. It takes from our DFT code what the highest bands add to ε₁. The free electrons' damping isn't calculated, but taken as 0.1 eV. VASP smears the transitions by 0.22 eV, against 0.1 in our DFT code, so more of the lowest ones' absorption can show at 0.5 eV.", "The free electrons' plasma energy is 3.52 eV (4.2 across c and 1.7 along c). The plasmon is given for light polarised across c, where the crystal conducts best. That polarisation's ε₁ first rises through zero at 1.67 eV, but with an ε₂ of 12 that is too damped to count as a plasmon. The lowest zero that is sharp, or has little loss, is the plasmon at 12.84 eV.", "The transitions between bands give a mean ε₂ of 54 at 0.5 eV, 35 at 1 eV, 12 at 2 eV, 16 at 3 eV and 11 at 5 eV. Up to 8 eV, it has peaks of 54 at 0.5 eV and 18 at 2.8 eV. For light polarised across c, their ε₂ is already over 1 at 0.3 eV, the lowest energy that is looked at, so no onset is given. A clear window, in which it stays under 1 just above the plasmon, is looked for only where the plasmon lies under 5 eV.", "At 633 nm (1.96 eV) the mean ε is 4.9 + 12i, which carries no surface plasmon at this wavelength, so that the quality −ε₁/ε₂ counts as 0, and a flat surface reflects 39%, as a mean over polarisations. By axis it reflects 40% across c and 37% along c, a contrast of 4 points by the unrounded values.", "It reflects 48% at 450 nm, 42% at 550 nm and 39% at 650 nm, with a dip to 39% at 639 nm. In daylight that is a lightness L* of 71, with a* = 0 (red is positive and green negative) and b* = −7 (yellow is positive and blue negative), for a chroma of 7.", "An opaque piece absorbs 47% of sunlight (AM1.5G), and a free film 10 nm thick, with its ε averaged over directions, would pass 32% of daylight.", "A sphere of it in water, far smaller than the wavelength, has a cross-section for absorption, in μm² for each μm³, of 13 from 400 to 700 nm and 7.3 from 700 to 1350 nm, as means over photon energy. Between 0.5 and 5 eV its most prominent peak is at 1.78 eV, where it is 14 and ε is −0.74 + 12i for the polarisation that absorbs most. By 5 eV it has risen further, to 42. The sphere's plasmon needs ε₁ near −3.5 and a small ε₂.", "From 800 to 2500 nm the transitions between bands give a mean ε₂ of 35. Within that range their ε₂ is 54 at 0.5 eV, 48 at 0.75 eV, 35 at 1 eV, 24 at 1.25 eV and 17 at 1.5 eV.", "From 0.3 eV, the lowest energy that is looked at, to 1.34 eV, ε₁ is negative for one polarisation and positive for another, and that is the widest of several such stretches. But to count as hyperbolic it has to be larger in size than ε₂ in both, and no such range is 0.05 eV wide. Within that stretch it comes nearest at 0.38 eV, where ε is −56 + 86i across c and 32 + 50i along c.", "These values are from the mean of the spectra on several k-meshes, whose plasma energies are 3.5, 3.5 and 3.5 eV."]}], "notes_on_the_results": {"notes": ["The free electrons' plasma energy is 3.55 eV (4.2 across c and 1.8 along c). The plasmon is given for light polarised across c, where the crystal conducts best. That polarisation's ε₁ first rises through zero at 1.69 eV, but with an ε₂ of 11 that is too damped to count as a plasmon. The lowest zero that is sharp, or has little loss, is the plasmon at 12.87 eV.", "Up to 8 eV, the mean ε₂ of the transitions between bands has local peaks of 58 at 0.5 eV, 19 at 2.8 eV and 12 at 5.0 eV. For light polarised across c, the ε₂ of the transitions between bands is already over 1 at 0.3 eV, the lowest energy that is looked at, so no onset is given. A clear window, in which it stays under 1 just above the plasmon, is looked for only where the plasmon lies under 5 eV.", "At 633 nm, depending on the polarisation, it reflects 39% across c and 35% along c, a contrast of 5 points by the unrounded values.", "Between 0.5 and 5 eV, a small sphere of it in water absorbs with its most prominent peak at 1.73 eV, where its cross-section for each volume is 15 μm² per μm³ and ε is −2.2 + 11i for the polarisation that absorbs most. By 5 eV that cross-section has risen further, to 40. The sphere's plasmon needs ε₁ near −3.5 and a small ε₂.", "From 0.3 eV, the lowest energy that is looked at, to 1.31 eV, ε₁ is negative for one polarisation and positive for another, and that is the widest of several such stretches. But to count as hyperbolic it has to be larger in size than ε₂ in both, and no such range is 0.05 eV wide. Within that stretch it comes nearest at 0.35 eV, where ε is −72 + 92i across c and 36 + 53i along c."]}, "run_times": {"this_property": ["Our DFT code, r²SCAN single point with independent-particle optics (12 atoms, 588 k-points, 137 bands, k·p interpolation between the k-points): 89 s on 4 vCPUs (AMD EPYC)."]}}